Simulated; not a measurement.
{"formula": "Rb2CuF5", "space_group": "P4/mmm", "property": "Bader charges", "method": {"name": "r²SCAN, with Bader's analysis of the density", "program": "our DFT code", "known_error": "In our tests on over 100 crystals, our DFT code's and VASP's mean charges of an element differed by 0.01 e in the median, and by about 0.3 e at most, in perchlorates, where our DFT code's match a calculation with all the electrons."}, "notes": ["A Bader charge is not an oxidation state: in a salt it's usually smaller, and in an alloy it also counts how the atoms share the space.", "Our own script averages the atoms' charges, and gives any maximum of the density on a bond between two like atoms of a non-metal or metalloid to those atoms.", "The remaining notes are on the crystal's structure and ground state.", "r²SCAN can choose the wrong magnetic order, or give one to a crystal that really has none."], "caution": "The crystal's structure or ground state is in some doubt; see the notes after the results.", "structure": {"cell": {"a": 6.173, "c": 3.838}, "sites": [["Rb", "2e", 0, 0.5, 0.5], ["Cu", "1a", 0, 0, 0], ["F", "1b", 0, 0, 0.5], ["F", "4j", 0.215, 0.215, 0]], "relaxed_in": "r²SCAN", "starting_structure": "a calculated one, made by putting other elements into a structure from the Materials Project or the Crystallography Open Database and relaxing it with the learned potential PET-OMat"}, "values": {"mean_charges_e": {"Rb": 0.92, "Cu": 1.73, "F": -0.71}, "mean_basin_volumes_Å3": {"Rb": 24.8, "Cu": 6.9, "F": 14.9}}, "ground_state": {"method": "r²SCAN", "program": "our DFT code", "energy_above_hull_meV_per_atom": 0, "magnetic_order": "antiferromagnetic"}, "notes_on_the_results": {"notes": ["The basins leave out 10% of the cell, where the density is under 0.001 electrons per bohr³.", "The remaining notes are on the crystal's structure and ground state.", "Without a U, the gap in r²SCAN of a compound with moments on an open d shell can be several times too narrow."]}, "run_times": {"this_property": ["Our DFT code, r²SCAN single point with Bader charges (16 atoms, 5×5×5 k-mesh, spin-polarised): 62 s on 4 vCPUs (Intel Xeon)."]}}